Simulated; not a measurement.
{"formula": "MnGa6", "space_group": "P2_1/m", "property": "altermagnetism and spin splitting", "method": {"name": "r²SCAN", "program": "dft", "known_error": "Its classing of a given order agreed with a second analysis for all 137 antiferromagnets in our tests, so it is as sure as the calculated order and structure."}, "notes": ["These values belong to the calculated collinear order, which may well not be the real one, and another order would have others.", "The remaining notes are on the crystal's structure and ground state.", "r²SCAN can give a metal moments that are too large, or that the real one lacks, and can choose the wrong order."], "caution": "The crystal's structure or ground state is in some doubt; see the notes after the results.", "values": {"is_altermagnet": false, "largest_spin_moment_within_a_sphere_μB": 2.87}, "structure": {"cell": {"a": 4.942, "b": 8.391, "c": 6.123, "beta": 105.05}, "sites": [["Mn", "2e", 0.0374, 0.25, 0.1061], ["Ga", "2e", 0.5295, 0.25, 0.0957], ["Ga", "2e", 0.7409, 0.25, 0.6976], ["Ga", "4f", 0.1592, 0.0267, 0.8482], ["Ga", "4f", 0.2823, 0.0911, 0.4661]], "relaxed_in": "r²SCAN", "starting_structure": "a calculated one from the Alexandria database"}, "ground_state": {"method": "r²SCAN", "program": "dft", "energy_above_hull_meV_per_atom": 104, "magnetic_order": "antiferromagnetic"}, "notes_on_the_results": {"notes": ["In the calculated order, spins are parallel out to 4.38 Å, and opposed in all of the Mn–Mn pairs at 4.94 Å and in none at 6.12 Å. The real crystal's pattern can be another.", "It isn't an altermagnet, since a translation takes one spin's atoms to the other's, which makes the two spins' bands the same at every k-point. None of the orders that were searched is one.", "The remaining notes are on the crystal's structure and ground state.", "The crystal's relaxation began in space group Cmcm with 14 atoms in the primitive cell, and didn't keep that symmetry.", "Against the structure on which the magnetic orders were first compared, the lowest one's relaxation strains the crystal by up to 11.8% and shifts atoms by up to 1.19 Å."]}}